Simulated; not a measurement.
{"subject": "Diffusion of As in place of Si, with one Si vacancy, along the coincidence interface of Si-terminated NiSi2(111) with Ti-terminated TiN(111)", "series": ["Vacancies, alone or with a guest, diffusing along the coincidence interface of Si-terminated NiSi2(111) with Ti-terminated TiN(111), in which the moving element changes", "Diffusion of As in place of Si, with one Si vacancy, along interfaces of NiSi2 (fluorite), in which the liner or cap changes"], "method": "Plane-wave PAW r²SCAN in our DFT code, at a cutoff of 510 eV, with no spin–orbit coupling, zero-point energy, tunnelling or entropy. The periodic cell has 189 sites and one defect, 10.1 Å from its images. Its size is fixed, as are the atoms at its second interface, 16.0 Å away through the NiSi2 and 9.5 Å on the other side. The perfect crystal's cell has 96 sites, and meshes that are about as dense. A learned potential proposed the defect's forms and the hops between them, some of several atoms at once, from 4.5 Å into the NiSi2, where heights are negative, to 1.0 Å beyond the interface. The guest wasn't tried on the sites of the TiN or inside that, where it may lie lower. An optimiser of ours then relaxed on r²SCAN's forces the forms that might be lowest, and the forms and saddles of the lowest routes, aiming at 0.03 eV/Å, on 4 k-points and with a Gaussian smearing of 0.25 eV. Those runs had no spin. It passed by those of the host's hops that the potential, corrected by the case's DFT results, put about 0.3 eV or more under their route's top. Hops in which atoms pass from site to site in a ring round the cell, or that take an antisite about half its width from the rest of the defect, were left out. Each relaxed hop was traced from end to end, in steps that move no atom by more than about 1 Å, so a short one may have no points but its ends and its top. No frequencies were calculated. Each energy is a single point on 27 k-points, with a search for lower electronic states, extrapolated from a smearing of 0.15 eV. There the program solves a few k-points and interpolates to the rest, and the search's trials take a coarser mesh. The other methods are such single points on r²SCAN's deciding structures, on 27 k-points, scaled to their own volume of NiSi2: PBEsol (480 eV, lengths × 1.0007) and RPBE (480 eV, lengths × 1.0174). Lengths, charges and moments are r²SCAN's. A route is a chain of hops that carries As on without end, at least partly along the named direction, and its migration barrier is its highest point over that defect's lowest form. A guest and its vacancy or extra atom travel together, within about half the cell's width, so routes on which they part are left out. Of the host's atoms only Si was sent from site to site, so forms and routes with antisites weren't sought, though any that turned up count. They could raise or lower the barrier. Each migration barrier counts from the lowest state in its own cell, so where the interface binds the mover it can have a higher one than the crystal and still carry more.", "known_errors": "In random cases without a gap, a second search, twice as hard and on another potential, changed the easiest direction's value by 0.03 eV on average (2% of the mean value), and by over 0.1 eV in 4 of 32, and the other direction's by 0.02 eV on average (1% of the mean value), and by over 0.1 eV in 3 of 32. In tests, mostly of metals' grain boundaries, a new search in a cell of about twice the area changed the easiest direction's value by 0.15 eV on average (8% of the mean value), and by over 0.1 eV in 7 of 12, and the other direction's by 0.13 eV on average (6% of the mean value), and by over 0.1 eV in 3 of 11. One ordered boundary or interface at 0 K isn't a real one, which is more disordered and has many routes. ", "lab_check": "This sort missed its lab check, of activation energies along wires' interfaces. Differences between liners or caps were off by 0.39 eV, or 128% of their measured size. Real liners and caps are often amorphous, and ours are crystals.", "clean_interface": {"method": "r²SCAN", "surface_cells_of_wire_and_partner": [7, 12], "angle_between_their_shortest_lattice_vectors_deg": 10.9, "wire_strain_percent": 0, "partner_principal_strains_percent": [-2.8, -2.8], "wire_thickness_A": 16.0, "partner_thickness_A": 9.5, "wire_atoms_in_a_full_layer": 21, "wire_atoms_added_at_the_interface": 0, "wires_outer_layers": [{"atoms": 21, "spacing_from_the_partners_first_layer_A": 2.79}], "pairs_across_the_interface": {"Ni-N": {"shortest_A": 3.99}, "Ni-Ti": {"shortest_A": 2.99, "within_3.41_A": {"pairs_per_nm2": 13.7, "mean_A": 3.09}}, "Si-N": {"shortest_A": 3.36}, "Si-Ti": {"shortest_A": 2.43, "within_3.25_A": {"pairs_per_nm2": 27.3, "mean_A": 2.75}}}, "a_layer_of_the_wire": "It has 3 planes, over which its values are means. The outermost plane is 2.09 Å from the partner's first layer.", "work_of_separation_J_m2": 3.46, "work_of_adhesion_against_a_perfect_face_J_m2": 3.46, "work_of_parting_one_layer_within_the_wire_J_m2": 2.17, "found_by": "learned potentials' searches over translations and the number of the wire's formula units, with the lowest forms relaxed in r²SCAN. The orientation and termination were chosen, and the interface was kept sharp."}, "in_the_perfect_crystal": [{"defect": "As in place of Si, with one Si vacancy", "searched": {"PET-MAD": {"starts": 97, "forms": 5, "paths": 5}, "r²SCAN": {"forms": 2, "paths": 2}}, "forms": [{"form": "A", "As": {"neighbours_A": {"Ni": [2.37, 2.37, 2.45, 2.45], "Si": [2.75, 2.75, 2.75, 2.75, 2.91]}, "next_atom_beyond_those_A": 3.64, "Voronoi_volume_A3": 16.6, "from_the_nearest_Si_site_A": 0.17, "Bader_charge_e": -0.14}, "emptiest_Si_site_before_it_was_emptied": {"neighbours_A": {"Ni": [2.33, 2.33, 2.33, 2.33], "Si": [2.69, 2.69, 2.69, 2.69, 2.69, 2.69]}, "next_atom_beyond_those_A": 3.81, "Voronoi_volume_A3": 14.0}, "nearest_atom_to_that_site_now_A": 2.41, "As_to_that_A": 2.52, "over_the_lowest_form_eV": {"r²SCAN": 0.0}}, {"form": "B", "As": {"neighbours_A": {"Ni": [2.36, 2.41, 2.41, 2.42], "Si": [2.75, 2.75, 2.75, 2.76, 2.76, 2.76]}, "next_atom_beyond_those_A": 3.8, "Voronoi_volume_A3": 15.1, "from_the_nearest_Si_site_A": 0.01, "Bader_charge_e": -0.14}, "emptiest_Si_site_before_it_was_emptied": {"neighbours_A": {"Ni": [2.33, 2.33, 2.33, 2.33], "Si": [2.69, 2.69, 2.69, 2.69, 2.69, 2.69]}, "next_atom_beyond_those_A": 3.81, "Voronoi_volume_A3": 14.0}, "nearest_atom_to_that_site_now_A": 2.41, "As_to_that_A": 3.8, "over_the_lowest_form_eV": {"r²SCAN": 0.36}}], "main_hops": [{"hop": 1, "between_forms": ["A", "A"], "atoms_that_move_A": [["As", 2.36]], "As_at_the_top": {"neighbours_A": {"Ni": [2.25, 2.26]}, "next_atom_beyond_those_A": 2.64, "Voronoi_volume_A3": 17.2, "Bader_charge_e": -0.19}, "top_over_its_two_ends_eV": {"r²SCAN": [1.28, 1.28]}, "top_over_the_lowest_form_eV": {"r²SCAN": 1.28}}, {"hop": 2, "between_forms": ["A", "B"], "atoms_that_move_A": [["Si", 2.51]], "Si_at_the_top": {"neighbours_A": {"Ni": [2.13, 2.14]}, "next_atom_beyond_those_A": 2.77, "Voronoi_volume_A3": 17.5, "Bader_charge_e": 0.65}, "top_over_its_two_ends_eV": {"r²SCAN": [1.48, 1.12]}, "top_over_the_lowest_form_eV": {"r²SCAN": 1.48}}], "lowest_route_in_any_direction": {"hops_in_a_repeat": 6, "repeat_A": 3.8, "highest_hop": 2, "migration_barrier_eV": {"r²SCAN": 1.48, "PBEsol": 1.34, "RPBE": 1.29}}}], "at_the_interface": [{"defect": "As in place of Si, with one Si vacancy", "searched": {"PET-MAD": {"starts": 531, "forms": 236, "paths": 497}, "r²SCAN": {"forms": 25, "paths": 18, "further_tops_looked_at": 23}}, "forms": [{"form": "A", "As": {"height_A": -3.78, "neighbours_A": {"Ni": [2.44, 2.47, 2.55, 2.57], "Si": [2.65, 2.86, 2.91, 2.97]}, "next_atom_beyond_those_A": 3.4, "Voronoi_volume_A3": 18.8, "from_the_nearest_Si_site_A": 0.29, "Bader_charge_e": -0.14}, "emptiest_Si_site_before_it_was_emptied": {"height_A": -2.66, "neighbours_A": {"Ni": [2.26, 2.32, 2.32, 2.42], "Si": [2.48, 2.59, 2.67, 2.74, 2.74, 2.74]}, "next_atom_beyond_those_A": 3.74, "Voronoi_volume_A3": 13.6}, "nearest_atom_to_that_site_now_A": 1.65, "As_to_that_A": 2.47, "host_atoms_well_off_their_sites": 1, "over_the_lowest_form_eV": {"r²SCAN": 0.0}}, {"form": "B", "As": {"height_A": -2.65, "neighbours_A": {"Ni": [2.38, 2.4, 2.41, 2.43], "Si": [2.65, 2.75, 2.8, 2.86, 2.94]}, "next_atom_beyond_those_A": 3.56, "Voronoi_volume_A3": 16.7, "from_the_nearest_Si_site_A": 0.18, "Bader_charge_e": -0.19}, "emptiest_Si_site_before_it_was_emptied": {"height_A": -4.04, "neighbours_A": {"Ni": [2.33, 2.33, 2.33, 2.38], "Si": [2.64, 2.64, 2.64, 2.75, 2.75, 2.75]}, "next_atom_beyond_those_A": 3.73, "Voronoi_volume_A3": 14.2}, "nearest_atom_to_that_site_now_A": 2.4, "As_to_that_A": 2.47, "over_the_lowest_form_eV": {"r²SCAN": 0.9}}, {"form": "C", "As": {"height_A": -1.09, "neighbours_A": {"Ni": [2.26, 2.36, 2.45], "Ti": [2.52, 2.67, 3.0], "Si": [2.8, 2.82]}, "next_atom_beyond_those_A": 3.32, "Voronoi_volume_A3": 16.4, "from_the_nearest_Si_site_A": 0.38, "Bader_charge_e": -0.74}, "emptiest_Si_site_before_it_was_emptied": {"height_A": -2.56, "neighbours_A": {"Ni": [2.3, 2.32, 2.36, 2.36], "Si": [2.6, 2.64, 2.66, 2.71, 2.74, 2.79]}, "next_atom_beyond_those_A": 3.6, "Voronoi_volume_A3": 13.8}, "nearest_atom_to_that_site_now_A": 2.19, "As_to_that_A": 2.51, "host_atoms_well_off_their_sites": 1, "over_the_lowest_form_eV": {"r²SCAN": 1.12}}, {"form": "D", "As": {"height_A": -2.52, "neighbours_A": {"Ni": [2.37, 2.38, 2.38, 2.42], "Si": [2.66, 2.7, 2.71, 2.86, 2.89, 2.97]}, "next_atom_beyond_those_A": 3.64, "Voronoi_volume_A3": 15.2, "from_the_nearest_Si_site_A": 0.14, "Bader_charge_e": -0.19}, "emptiest_Si_site_before_it_was_emptied": {"height_A": -2.56, "neighbours_A": {"Ni": [2.3, 2.32, 2.36, 2.36], "Si": [2.6, 2.64, 2.66, 2.71, 2.74, 2.79]}, "next_atom_beyond_those_A": 3.6, "Voronoi_volume_A3": 13.8}, "nearest_atom_to_that_site_now_A": 2.35, "As_to_that_A": 3.91, "over_the_lowest_form_eV": {"r²SCAN": 1.54}}, {"form": "E", "As": {"height_A": -1.08, "neighbours_A": {"Ni": [2.25, 2.39, 2.59], "Si": [2.52, 2.54, 2.85], "Ti": [2.56, 2.73]}, "next_atom_beyond_those_A": 3.16, "Voronoi_volume_A3": 15.4, "from_the_nearest_Si_site_A": 1.61, "Bader_charge_e": -0.67}, "emptiest_Si_site_before_it_was_emptied": {"height_A": -2.56, "neighbours_A": {"Ni": [2.3, 2.32, 2.36, 2.36], "Si": [2.6, 2.64, 2.66, 2.71, 2.74, 2.79]}, "next_atom_beyond_those_A": 3.6, "Voronoi_volume_A3": 13.8}, "nearest_atom_to_that_site_now_A": 2.26, "As_to_that_A": 4.66, "host_atoms_well_off_their_sites": 1, "over_the_lowest_form_eV": {"r²SCAN": 1.55}}], "main_hops": [{"hop": 1, "between_forms": ["one that isn't listed", "one that isn't listed"], "atoms_that_move_A": [["As", 2.48]], "As_at_the_top": {"height_A": -1.94, "neighbours_A": {"Ni": [2.25, 2.27, 2.39], "Si": [2.6, 2.65]}, "next_atom_beyond_those_A": 2.95, "Voronoi_volume_A3": 16.5, "Bader_charge_e": -0.25}, "top_over_the_lowest_form_eV": {"r²SCAN": 2.16}}, {"hop": 2, "between_forms": ["E", "C"], "atoms_that_move_A": [["Si", 2.53], ["As", 2.51], ["Si", 1.14], ["Si", 0.93], ["Ni", 0.82]], "As_at_the_top": {"height_A": -1.23, "neighbours_A": {"Ni": [2.31, 2.33, 2.54], "Ti": [2.48], "Si": [2.67, 2.8]}, "next_atom_beyond_those_A": 3.05, "Voronoi_volume_A3": 16.6, "Bader_charge_e": -0.52}, "top_over_its_two_ends_eV": {"r²SCAN": [0.63, 1.06]}, "top_over_the_lowest_form_eV": {"r²SCAN": 2.18}}, {"hop": 3, "between_forms": ["one that isn't listed", "one that isn't listed"], "atoms_that_move_A": [["Si", 2.22]], "Si_at_the_top": {"height_A": -0.99, "neighbours_A": {"Ni": [2.16, 2.17]}, "next_atom_beyond_those_A": 2.52, "Voronoi_volume_A3": 16.3, "Bader_charge_e": -0.15}, "top_over_the_lowest_form_eV": {"r²SCAN": 2.2}}, {"hop": 4, "between_forms": ["B", "D"], "atoms_that_move_A": [["Si", 2.48]], "Si_at_the_top": {"height_A": -3.24, "neighbours_A": {"Ni": [2.21, 2.21]}, "next_atom_beyond_those_A": 2.62, "Voronoi_volume_A3": 17.5}, "top_over_its_two_ends_eV": {"r²SCAN": [1.34, 0.7]}, "top_over_the_lowest_form_eV": {"r²SCAN": 2.25}}], "lowest_route_along_[-101]": {"hops_in_a_repeat": 39, "repeat_A": {"[-101]": 1.91, "[1-21]": 9.9}, "highest_hop": 4, "migration_barrier_eV": {"r²SCAN": 2.25, "PBEsol": 2.03, "RPBE": 1.89}}, "lowest_route_along_[1-21]": {"hops_in_a_repeat": 39, "repeat_A": {"[-101]": 1.91, "[1-21]": 9.9}, "highest_hop": 4, "migration_barrier_eV": {"r²SCAN": 2.25, "PBEsol": 2.03, "RPBE": 1.89}}}], "result": {"in the perfect crystal": {"migration_barrier_eV": {"r²SCAN": 1.48, "PBEsol": 1.34, "RPBE": 1.29}}, "along [-101]": {"migration_barrier_eV": {"r²SCAN": 2.25, "PBEsol": 2.03, "RPBE": 1.89}}, "along [1-21]": {"migration_barrier_eV": {"r²SCAN": 2.25, "PBEsol": 2.03, "RPBE": 1.89}}, "segregation_energy_eV_negative_if_bound": {"r²SCAN": -0.48, "PBEsol": -0.51, "RPBE": -0.58}, "easiest_top_over_the_lowest_state_in_the_perfect_crystal_eV": {"r²SCAN": 1.77, "PBEsol": 1.52, "RPBE": 1.32}, "easiest_direction_less_the_perfect_crystal_eV": {"r²SCAN": 0.76, "PBEsol": 0.69, "RPBE": 0.6}, "agreement": "The methods agree on the sign. In r²SCAN, PBEsol and RPBE the migration barrier is higher along the interface. They span 0.16 eV, or 21% of the largest.", "with_the_segregation_energy_counted": {"about": "That difference plus the segregation energy is the change in the activation energy of the flux that this defect carries, while it's dilute and in equilibrium with the perfect crystal. A strongly bound one soon fills its sites, and then gains less. Another defect may carry more.", "easiest_direction_less_the_perfect_crystal_eV": {"r²SCAN": 0.29, "PBEsol": 0.18, "RPBE": 0.03}, "agreement": "In r²SCAN and PBEsol that flux has a higher activation energy along the interface. In RPBE the difference is within 0.05 eV of zero. They span 0.26 eV, or 90% of the largest."}, "second_code": "On the same structures and the relaxations' k-points, r²SCAN gives the easiest route a migration barrier of 2.25 eV in our DFT code and 2.25 eV in VASP, 0% apart.", "log10_rates": {"about": "The common logarithm of (kT/h) exp(−E/kT), per second, with that migration barrier as E. The prefactor is assumed, and entropies and correlation are left out, so it may be off by a few powers of ten. It's for a defect that is already there.", "at_100_C": {"easiest direction": {"r²SCAN": -17.5, "PBEsol": -14.5, "RPBE": -12.6, "spread": 4.9}, "perfect crystal": {"r²SCAN": -7.1, "PBEsol": -5.2, "RPBE": -4.5, "spread": 2.6}}, "at_400_C": {"easiest direction": {"r²SCAN": -3.7, "PBEsol": -2.1, "RPBE": -1.0, "spread": 2.7}, "perfect crystal": {"r²SCAN": 2.1, "PBEsol": 3.1, "RPBE": 3.5, "spread": 1.4}}}}, "structures": {"of": "As in place of Si, with one Si vacancy, at the interface, relaxed in r²SCAN", "cell_A": [[9.52, 3.2978, 0.0], [-7.616, 6.5957, 0.0], [0.0, 0.0, 25.4852]], "interface_at_z_A": 12.74, "symbols": "Ni Ni Ni Ni Ni Ni Ni N N N N N N N N N N N N Ti Ti Ti Ti Ti Ti Ti Ti Ti Ti Ti Ti Si Si Si Si Si Si Si Si Si Si Si Si Si Si Ni Ni Ni Ni Ni Ni Ni Ni Ni Ni Ni Ni Ni Ni Ni Ni Ni Ni Ni Ni Ni Ni Ni Ni Ni Ni Ni Ni Ti Ti Ti Ti Ti Ti Ti Ti Ti Ti Ti Ti N N N N N N N N N N N N Ti Ti Ti Ti Ti Ti Ti Ti Ti Ti Ti Ti N N N N N N N N N N N N Ti Ti Ti Ti Ti Ti Ti Ti Ti Ti Ti Ti Si Si Si Si Si Si Si Si Si Si Si Si Si Si Si Si Si Si Si Si Si Si Si Si Si Si Si Si Si Si Si Si Si Si Si Si Si Si Si Si Si Si Si Si Si Si Si Si Si Si Si Si Si Si As", "lowest_form_A": [[-0.62, 7.78, 24.16], [5.04, 4.51, 23.9], [3.16, 7.72, 24.16], [-0.69, 1.12, 23.9], [-2.49, 4.45, 23.9], [3.16, 1.16, 23.7], [1.22, 4.47, 24.16], [-0.64, 4.45, 20.0], [3.16, 1.16, 19.83], [2.24, 3.92, 19.96], [1.26, 6.66, 20.04], [-1.6, 7.17, 19.96], [5.09, 3.35, 19.92], [4.12, 6.12, 20.0], [7.91, 2.81, 20.0], [-2.55, 2.26, 19.97], [-3.52, 4.99, 19.92], [-6.39, 5.58, 19.96], [0.3, 1.74, 19.92], [-0.97, 2.77, 21.22], [-4.78, 6.15, 20.97], [1.93, 2.24, 20.97], [0.98, 4.98, 21.21], [-1.94, 5.49, 21.11], [4.71, 1.68, 20.97], [3.86, 4.47, 21.11], [-0.06, 7.73, 21.21], [6.62, 3.93, 21.22], [-3.79, 3.37, 21.22], [2.85, 7.26, 21.21], [-0.06, 0.11, 21.11], [1.29, 8.69, 23.22], [-2.55, 2.26, 23.27], [-4.46, 5.4, 23.24], [1.12, 2.34, 23.24], [-0.52, 5.67, 23.22], [5.2, 2.33, 23.24], [3.0, 5.61, 23.22], [6.96, 3.38, 24.75], [5.09, 6.66, 24.75], [-6.36, 6.67, 24.65], [-0.66, 3.34, 24.75], [-2.57, 6.65, 24.65], [3.17, 3.35, 24.65], [1.26, 6.66, 24.87], [1.3, 6.68, 1.72], [7.0, 3.42, 1.61], [5.13, 6.67, 1.61], [-6.31, 6.72, 1.57], [-0.63, 3.36, 1.6], [-2.55, 6.66, 1.56], [3.24, 3.36, 1.57], [3.25, 5.6, 4.74], [1.34, 8.93, 4.7], [-2.46, 2.32, 4.77], [-4.4, 5.59, 4.71], [1.36, 2.35, 4.68], [-0.58, 5.6, 4.71], [5.17, 2.28, 4.72], [5.16, 4.5, 7.76], [3.26, 7.83, 7.87], [-0.5, 1.25, 7.76], [-2.4, 4.58, 7.84], [3.3, 1.24, 7.78], [1.37, 4.57, 7.86], [-0.5, 7.8, 7.86], [7.22, 3.52, 10.8], [5.29, 6.71, 10.69], [-6.12, 6.5, 11.5], [-0.51, 3.54, 11.04], [-2.35, 6.86, 11.11], [3.35, 3.54, 11.01], [1.43, 6.72, 11.06], [-4.81, 6.15, 13.89], [-0.98, 2.81, 13.79], [-1.95, 5.56, 13.78], [4.73, 1.67, 13.87], [1.84, 2.22, 13.67], [0.92, 5.02, 13.7], [-0.02, 7.71, 13.72], [3.78, 4.4, 13.8], [2.77, 7.22, 13.73], [-0.02, 0.06, 13.89], [6.68, 3.87, 13.72], [-3.88, 3.36, 13.7], [-3.2, 6.62, 15.0], [0.62, 3.37, 14.91], [-0.33, 6.08, 14.96], [6.35, 2.24, 14.96], [3.45, 2.78, 14.94], [2.52, 5.56, 14.92], [1.53, 8.28, 14.99], [5.38, 4.99, 14.89], [-5.13, 4.45, 14.93], [1.55, 0.64, 15.0], [-1.3, 1.16, 14.98], [-2.28, 3.9, 14.92], [-3.52, 4.98, 16.18], [0.3, 1.72, 16.19], [-0.66, 4.44, 16.16], [-1.61, 7.19, 16.18], [3.14, 1.17, 16.18], [2.19, 3.91, 16.15], [1.25, 6.64, 16.18], [5.06, 3.36, 16.17], [4.1, 6.11, 16.15], [-6.38, 5.54, 16.2], [7.89, 2.79, 16.19], [-2.58, 2.25, 16.16], [-1.91, 5.53, 17.45], [1.87, 2.28, 17.44], [0.94, 5.0, 17.45], [-0.02, 7.74, 17.46], [4.76, 1.71, 17.43], [3.79, 4.47, 17.43], [2.82, 7.2, 17.46], [6.64, 3.91, 17.46], [-3.84, 3.35, 17.45], [-4.79, 6.09, 17.44], [-0.04, 0.05, 17.46], [-0.99, 2.81, 17.46], [-2.24, 3.91, 18.74], [1.55, 0.6, 18.68], [0.6, 3.38, 18.73], [-0.32, 6.1, 18.76], [-3.18, 6.64, 18.68], [3.48, 2.82, 18.67], [2.52, 5.56, 18.76], [6.36, 2.26, 18.73], [5.37, 5.01, 18.74], [-5.11, 4.43, 18.73], [1.56, 8.29, 18.77], [-1.29, 1.16, 18.74], [3.19, 7.78, 0.91], [-0.62, 1.17, 0.76], [-2.51, 4.48, 0.76], [3.19, 1.18, 0.66], [1.3, 4.49, 0.91], [-0.6, 7.78, 0.91], [5.1, 4.49, 0.76], [1.31, 8.91, 2.38], [-2.5, 2.29, 2.42], [-4.42, 5.58, 2.37], [1.32, 2.31, 2.36], [-0.63, 5.57, 2.38], [5.12, 2.27, 2.37], [3.23, 5.57, 2.39], [5.15, 6.7, 3.95], [-6.28, 6.73, 3.92], [-0.58, 3.4, 3.94], [-2.5, 6.69, 3.92], [3.27, 3.4, 3.92], [1.34, 6.71, 4.0], [7.04, 3.43, 3.95], [3.23, 7.82, 5.54], [-0.52, 1.23, 5.5], [-2.47, 4.54, 5.53], [3.24, 1.21, 5.5], [1.34, 4.53, 5.53], [-0.54, 7.8, 5.53], [5.16, 4.49, 5.48], [-2.41, 2.34, 7.11], [-4.34, 5.64, 7.07], [1.39, 2.37, 7.06], [-0.53, 5.63, 7.08], [5.19, 2.3, 7.09], [3.27, 5.62, 7.09], [1.38, 8.94, 7.06], [5.21, 6.72, 8.48], [-0.47, 3.38, 8.72], [-2.48, 6.8, 8.74], [3.26, 3.37, 8.71], [1.4, 6.72, 8.72], [7.14, 3.47, 8.56], [-2.33, 4.61, 10.14], [3.27, 1.32, 11.68], [1.43, 4.49, 10.25], [-0.48, 7.88, 10.18], [5.24, 4.51, 10.06], [3.32, 7.82, 10.26], [-2.51, 2.36, 11.69], [-4.06, 5.36, 11.72], [-0.27, 1.4, 11.68], [-0.49, 5.7, 11.67], [5.38, 2.64, 11.7], [3.45, 5.71, 11.67], [1.31, 8.87, 11.71], [-6.21, 6.84, 8.96]], "top_of_the_easiest_route_A": [[-0.62, 7.78, 24.16], [5.04, 4.51, 23.9], [3.16, 7.72, 24.16], [-0.69, 1.12, 23.9], [-2.49, 4.45, 23.9], [3.16, 1.16, 23.7], [1.22, 4.47, 24.16], [-0.64, 4.45, 20.0], [3.16, 1.16, 19.83], [2.24, 3.92, 19.96], [1.26, 6.66, 20.04], [-1.6, 7.17, 19.96], [5.09, 3.35, 19.92], [4.12, 6.12, 20.0], [7.91, 2.81, 20.0], [-2.55, 2.26, 19.97], [-3.52, 4.99, 19.92], [-6.39, 5.58, 19.96], [0.3, 1.74, 19.92], [-0.97, 2.77, 21.22], [-4.78, 6.15, 20.97], [1.93, 2.24, 20.97], [0.98, 4.98, 21.21], [-1.94, 5.49, 21.11], [4.71, 1.68, 20.97], [3.86, 4.47, 21.11], [-0.06, 7.73, 21.21], [6.62, 3.93, 21.22], [-3.79, 3.37, 21.22], [2.85, 7.26, 21.21], [-0.06, 0.11, 21.11], [1.29, 8.69, 23.22], [-2.55, 2.26, 23.27], [-4.46, 5.4, 23.24], [1.12, 2.34, 23.24], [-0.52, 5.67, 23.22], [5.2, 2.33, 23.24], [3.0, 5.61, 23.22], [6.96, 3.38, 24.75], [5.09, 6.66, 24.75], [-6.36, 6.67, 24.65], [-0.66, 3.34, 24.75], [-2.57, 6.65, 24.65], [3.17, 3.35, 24.65], [1.26, 6.66, 24.87], [1.26, 6.65, 1.7], [6.96, 3.39, 1.6], [5.11, 6.64, 1.6], [-6.35, 6.69, 1.55], [-0.67, 3.32, 1.6], [-2.59, 6.64, 1.55], [3.2, 3.33, 1.55], [3.18, 5.54, 4.68], [1.27, 8.86, 4.66], [-2.54, 2.25, 4.77], [-4.48, 5.54, 4.7], [1.28, 2.27, 4.68], [-0.66, 5.53, 4.66], [5.09, 2.22, 4.68], [5.03, 4.43, 7.74], [3.13, 7.77, 7.85], [-0.59, 1.1, 7.75], [-2.54, 4.5, 7.77], [3.19, 1.12, 7.78], [1.28, 4.38, 7.74], [-0.66, 7.73, 7.76], [7.05, 3.45, 10.72], [5.2, 6.6, 10.66], [-6.32, 6.53, 11.13], [-0.68, 3.35, 10.71], [-2.5, 6.69, 11.27], [3.18, 3.44, 11.12], [1.37, 6.58, 11.42], [-4.8, 6.15, 13.87], [-0.94, 2.86, 13.7], [-1.96, 5.57, 13.84], [4.72, 1.67, 13.87], [1.94, 2.27, 13.91], [0.96, 5.04, 13.78], [-0.02, 7.71, 13.68], [3.8, 4.42, 13.85], [2.79, 7.23, 13.75], [0.01, 0.08, 13.81], [6.67, 3.86, 13.69], [-3.89, 3.36, 13.67], [-3.2, 6.64, 15.02], [0.62, 3.38, 14.97], [-0.33, 6.1, 14.96], [6.35, 2.25, 14.94], [3.51, 2.8, 15.04], [2.54, 5.58, 14.96], [1.54, 8.31, 14.95], [5.4, 5.0, 14.9], [-5.12, 4.45, 14.95], [1.55, 0.64, 15.02], [-1.28, 1.18, 14.9], [-2.26, 3.9, 14.9], [-3.51, 4.98, 16.18], [0.28, 1.72, 16.19], [-0.65, 4.45, 16.18], [-1.58, 7.2, 16.19], [3.16, 1.16, 16.22], [2.21, 3.93, 16.21], [1.25, 6.66, 16.19], [5.08, 3.37, 16.19], [4.11, 6.11, 16.17], [-6.38, 5.56, 16.2], [7.91, 2.81, 16.16], [-2.56, 2.26, 16.13], [-1.91, 5.54, 17.45], [1.87, 2.28, 17.45], [0.94, 5.02, 17.47], [-0.01, 7.75, 17.46], [4.77, 1.71, 17.45], [3.8, 4.48, 17.46], [2.83, 7.21, 17.46], [6.66, 3.92, 17.45], [-3.82, 3.35, 17.46], [-4.78, 6.08, 17.45], [-0.04, 0.06, 17.45], [-0.98, 2.81, 17.46], [-2.23, 3.91, 18.74], [1.55, 0.61, 18.69], [0.6, 3.38, 18.74], [-0.32, 6.11, 18.77], [-3.18, 6.64, 18.69], [3.48, 2.83, 18.69], [2.52, 5.57, 18.77], [6.36, 2.26, 18.73], [5.38, 5.01, 18.74], [-5.11, 4.43, 18.73], [1.56, 8.3, 18.77], [-1.29, 1.16, 18.74], [3.16, 7.74, 0.91], [-0.65, 1.14, 0.76], [-2.54, 4.45, 0.76], [3.16, 1.16, 0.65], [1.26, 4.46, 0.91], [-0.64, 7.75, 0.91], [5.06, 4.46, 0.76], [1.27, 8.87, 2.36], [-2.55, 2.25, 2.42], [-4.47, 5.55, 2.37], [1.28, 2.26, 2.35], [-0.67, 5.54, 2.36], [5.07, 2.24, 2.35], [3.19, 5.54, 2.37], [5.09, 6.64, 3.94], [-6.35, 6.67, 3.9], [-0.65, 3.33, 3.93], [-2.57, 6.63, 3.9], [3.19, 3.34, 3.9], [1.26, 6.64, 3.98], [6.97, 3.36, 3.94], [3.14, 7.73, 5.54], [-0.6, 1.14, 5.47], [-2.55, 4.48, 5.49], [3.17, 1.14, 5.5], [1.27, 4.47, 5.49], [-0.62, 7.72, 5.48], [5.05, 4.42, 5.47], [-2.54, 2.24, 7.08], [-4.46, 5.56, 7.07], [1.3, 2.21, 7.04], [-0.61, 5.56, 7.05], [5.06, 2.22, 7.04], [3.11, 5.56, 7.07], [1.27, 8.82, 7.02], [5.07, 6.64, 8.45], [-6.25, 6.66, 8.73], [-0.66, 3.32, 8.46], [-2.54, 6.77, 8.82], [3.19, 3.24, 8.69], [6.96, 3.34, 8.49], [-0.56, 1.12, 10.05], [-2.48, 4.6, 10.09], [3.15, 1.21, 11.77], [0.67, 7.42, 9.51], [5.07, 4.41, 10.06], [3.18, 7.71, 10.19], [-2.5, 2.26, 11.64], [-4.29, 5.26, 11.66], [0.86, 2.16, 11.75], [-0.62, 5.46, 11.73], [5.29, 2.5, 11.63], [3.46, 5.67, 11.76], [1.17, 8.87, 11.63], [1.31, 4.55, 10.13]]}, "run_times": ["search for forms and paths on the learned potential PET-MAD (188 atoms): 8,263 s on 16 vCPUs (Intel Xeon).", "r²SCAN relaxations of forms, paths and saddles in our DFT code, 18 runs (188 atoms): 21 to 234 s each on one H100.", "force constants on the learned potential PET-MAD, from which DFT's optimiser starts, 12 runs (188 atoms): 59 to 393 s each on 8 vCPUs (AMD EPYC, Intel Xeon).", "search for forms and paths on the learned potential PET-MAD, 14 runs (95 to 188 atoms): 3 to 1,655 s each on 8 vCPUs (AMD EPYC, Intel Xeon).", "r²SCAN single point, with a search for lower electronic states, in our DFT code, 9 runs (188 atoms): 67 to 81 s each on one H100.", "PBEsol stresses of the perfect crystal, for its lattice, in our DFT code (3 atoms): 6 s on 16 vCPUs (AMD EPYC).", "PBEsol single point, with a search for lower electronic states, in our DFT code, 3 runs (188 atoms): 29 to 32 s each on one H100.", "RPBE stresses of the perfect crystal, for its lattice, in our DFT code (3 atoms): 6 s on 16 vCPUs (AMD EPYC).", "RPBE single point, with a search for lower electronic states, in our DFT code, 3 runs (188 atoms): 32 to 43 s each on one H100.", "r²SCAN single point, with a search for lower electronic states, in our DFT code (189 atoms): 58 s on one H200.", "PBEsol single point, with a search for lower electronic states, in our DFT code (189 atoms): 30 s on one H200.", "RPBE single point, with a search for lower electronic states, in our DFT code (189 atoms): 34 s on one H200.", "r²SCAN relaxations of forms, paths and saddles in our DFT code, 4 runs (95 atoms): 182 to 305 s each on 8 vCPUs (AMD EPYC 9755).", "r²SCAN single point, with a search for lower electronic states, in our DFT code, 5 runs (95 to 96 atoms): 501 to 743 s each on 8 vCPUs (AMD EPYC, AMD EPYC 9755).", "PBEsol single point, with a search for lower electronic states, in our DFT code, 3 runs (95 to 96 atoms): 255 to 273 s each on 8 vCPUs (AMD EPYC, AMD EPYC 9755).", "RPBE single point, with a search for lower electronic states, in our DFT code, 3 runs (95 to 96 atoms): 290 to 416 s each on 8 vCPUs (AMD EPYC, AMD EPYC 9755)."]}